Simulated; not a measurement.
{"material": "amorphous NbTaO₅ on InP", "family": "amorphous insulators on silicon, germanium and other cubic channels", "design": {"channel": "InP", "host": "Ta", "guest": "Nb", "share": 0.5, "nitrogen": 0}, "what": "one periodic stack of amorphous NbTaO₅ and InP(001), with two interfaces", "formula": "In48Nb19Ta19O107P40", "method": "A stack is periodic, with two abrupt interfaces on InP(001), and has no native oxide, interlayer, hydrogen or fixed charge. Both of the channel's faces end in In. The insulator has just enough extra anions to take the electrons of the faces' cut bonds. The insulator was melted and quenched between the faces by the learned potential PET-MAD, with every mass set to 25 u, under restraints that keep the channel whole, its back bonds free of anions, the anions apart and the film unpolarised. Then r²SCAN relaxed it for up to about eight steps at one k-point, with the channel's inner planes held, and lined up the two sides by the potentials at their atoms. The insulator's edges are medians over 6 cells of the glass alone, which PET-MAD quenched and r²SCAN relaxed. They are from PBE0 with 1/ε∞ of exact exchange, in one snapshot of PET-MAD's zero-point and 300 K vibrations. The channel's edges are HSE06's at r²SCAN's lattice, with the valence edge raised as spin–orbit coupling raises r²SCAN's. The code is our DFT code, but for the channel's lattice and spin–orbit shift and the glass's ε∞, which are VASP's.", "check_against_measurements": {"summary": "This method failed its check, against internal photoemission from one group on 12 channels and photoemission from seven groups on silicon. Between channels, a change in the insulator's conduction edge over the channel's valence edge was 0.68 eV off (root mean square), where 0.5 was allowed and predicting no change gives 0.70. A change of insulator was 0.69 eV off for electrons, against 0.64, and 0.87 for holes, against 0.92. Without silica, both were about twice as far off as predicting no change. Against internal photoemission, the conduction edges of insulators other than silica lay 0.5 eV too low on silicon, on average, and 0.5 eV too high on germanium. Barriers for holes were 0.7 eV too high on average, and Al₂O₃'s and HfO₂'s on silicon 0.9 to 2.3 eV too high. Nine of the alloy channels weren't compared, SiGe among them. The channel's gap, which the barrier for electrons subtracts, is unchecked, as are the density, the permittivity and the bonds.", "properties": {}}, "caveats": ["The potential feels no long-range field, and it sets where the ions near the interface end up, and so the interface's dipole. Melting eight pairs again in r²SCAN moved their mean barriers by up to 0.7 eV, and the standard errors leave that out.", "A stack has a gap if r²SCAN gives it over 0.3 eV at its one k-point. The others are averaged in, and the mean is unsound if they are the majority.", "By our own rule, a cell is partly crystallised if its cations' strongest Bragg peak is over half a perfect crystal's. Glassy ones have 0.15 to 0.4 of it, and some lie between.", "The hybrid's gaps of these glasses can miss those of real films by about 2 eV either way. Silica's is 9.9 eV against a measured 8.9 (Afanas'ev and Stesmans, 2000)."], "this_stack": {"electron_barrier_ev": 1.113, "hole_barrier_ev": 2.644, "r2scan_gap_at_one_k_point_ev": 1.814}, "mean_of_all_stacks": {"electron_barrier_ev": 1.304, "hole_barrier_ev": 2.455, "percent_with_a_gap": 100.0}, "partly_crystallised": false, "strongest_bragg_peak_of_the_cations": 0.197, "mean_atom_of_the_channel_faces": {"bonds_to_insulator_anions": 2.75, "bonds_to_insulator_cations": 0.062, "bonds_along_the_face": 0.0, "share_with_under_four_bonds": 0.0}, "largest_force_left_ev_angstrom": 0.109, "quench_ps": 13.8, "structure_from_learned_potential": {"lattice_angstrom": [[11.81, 0.0, 0.0], [0.0, 11.81, 0.0], [0.0, 0.0, 35.808]], "sites_fractional": [["In", 0.9929, 0.9943, 0.4169], ["In", 0.2521, 0.2591, 0.3983], ["In", 0.9549, 0.4604, 0.4168], ["In", 0.2293, 0.757, 0.4191], ["In", 0.4999, 0.0386, 0.421], ["In", 0.7526, 0.2379, 0.4087], ["In", 0.4842, 0.4841, 0.408], ["In", 0.7379, 0.7466, 0.4066], ["P", 0.1094, 0.3878, 0.3703], ["P", 0.3818, 0.1231, 0.3666], ["P", 0.1238, 0.8799, 0.3724], ["P", 0.3578, 0.6286, 0.3762], ["P", 0.6242, 0.3711, 0.3699], ["P", 0.8763, 0.1134, 0.3681], ["P", 0.6093, 0.8872, 0.3759], ["P", 0.872, 0.6145, 0.3717], ["In", 0.9964, 0.2471, 0.3296], ["In", 0.2488, 0.9974, 0.3293], ["In", 0.9992, 0.7474, 0.3317], ["In", 0.2456, 0.5041, 0.3302], ["In", 0.5031, 0.2512, 0.3277], ["In", 0.7436, 0.9947, 0.33], ["In", 0.494, 0.7504, 0.3331], ["In", 0.7472, 0.4979, 0.3291], ["P", 0.125, 0.125, 0.2886], ["P", 0.375, 0.375, 0.2886], ["P", 0.125, 0.625, 0.2886], ["P", 0.375, 0.875, 0.2886], ["P", 0.625, 0.125, 0.2886], ["P", 0.875, 0.375, 0.2886], ["P", 0.625, 0.625, 0.2886], ["P", 0.875, 0.875, 0.2886], ["In", 0.0, 0.0, 0.2474], ["In", 0.25, 0.25, 0.2474], ["In", 0.0, 0.5, 0.2474], ["In", 0.25, 0.75, 0.2474], ["In", 0.5, 0.0, 0.2474], ["In", 0.75, 0.25, 0.2474], ["In", 0.5, 0.5, 0.2474], ["In", 0.75, 0.75, 0.2474], ["P", 0.125, 0.375, 0.2061], ["P", 0.375, 0.125, 0.2061], ["P", 0.125, 0.875, 0.2061], ["P", 0.375, 0.625, 0.2061], ["P", 0.625, 0.375, 0.2061], ["P", 0.875, 0.125, 0.2061], ["P", 0.625, 0.875, 0.2061], ["P", 0.875, 0.625, 0.2061], ["In", 0.0, 0.25, 0.1649], ["In", 0.25, 0.0, 0.1649], ["In", 0.0, 0.75, 0.1649], ["In", 0.25, 0.5, 0.1649], ["In", 0.5, 0.25, 0.1649], ["In", 0.75, 0.0, 0.1649], ["In", 0.5, 0.75, 0.1649], ["In", 0.75, 0.5, 0.1649], ["P", 0.125, 0.125, 0.1237], ["P", 0.375, 0.375, 0.1237], ["P", 0.125, 0.625, 0.1237], ["P", 0.375, 0.875, 0.1237], ["P", 0.625, 0.125, 0.1237], ["P", 0.875, 0.375, 0.1237], ["P", 0.625, 0.625, 0.1237], ["P", 0.875, 0.875, 0.1237], ["In", 0.0095, 0.9914, 0.0824], ["In", 0.2558, 0.2458, 0.0819], ["In", 0.0031, 0.4943, 0.0806], ["In", 0.2593, 0.7424, 0.0846], ["In", 0.508, 0.9961, 0.08], ["In", 0.7513, 0.2487, 0.0818], ["In", 0.5052, 0.4902, 0.0823], ["In", 0.7467, 0.7551, 0.0834], ["P", 0.1363, 0.3714, 0.0393], ["P", 0.3913, 0.133, 0.041], ["P", 0.1462, 0.8699, 0.0436], ["P", 0.3787, 0.6157, 0.0442], ["P", 0.6279, 0.3689, 0.0378], ["P", 0.8883, 0.1278, 0.0434], ["P", 0.6462, 0.8808, 0.0358], ["P", 0.8662, 0.6268, 0.0434], ["In", 0.0325, 0.2215, 0.9994], ["In", 0.2817, 0.9971, 0.0002], ["In", 0.0088, 0.7452, 0.0079], ["In", 0.2415, 0.5201, 0.9968], ["In", 0.5128, 0.2492, 0.9894], ["In", 0.7987, 0.0138, 0.9922], ["In", 0.523, 0.7296, 0.0069], ["In", 0.739, 0.5118, 0.9997], ["O", 0.741, 0.4898, 0.5], ["Nb", 0.8605, 0.9968, 0.8314], ["Ta", 0.3063, 0.7688, 0.9406], ["O", 0.4236, 0.6582, 0.9261], ["Nb", 0.8939, 0.4878, 0.5145], ["Ta", 0.0036, 0.4801, 0.9481], ["Nb", 0.4294, 0.9345, 0.7741], ["O", 0.8942, 0.8355, 0.4275], ["O", 0.1346, 0.088, 0.9811], ["O", 0.8688, 0.3275, 0.4395], ["O", 0.1798, 0.428, 0.9441], ["O", 0.6394, 0.91, 0.8578], ["O", 0.3012, 0.6868, 0.5327], ["O", 0.1091, 0.7286, 0.8558], ["O", 0.9145, 0.67, 0.5218], ["O", 0.5117, 0.4753, 0.472], ["Nb", 0.21, 0.1185, 0.4724], ["O", 0.251, 0.3374, 0.6582], ["O", 0.8403, 0.7445, 0.9242], ["O", 0.2374, 0.2488, 0.8833], ["O", 0.7827, 0.2712, 0.9185], ["Ta", 0.5591, 0.9984, 0.9459], ["Nb", 0.9822, 0.1148, 0.6074], ["Ta", 0.1055, 0.8957, 0.6738], ["O", 0.1959, 0.0315, 0.7665], ["O", 0.325, 0.8592, 0.808], ["Nb", 0.377, 0.3815, 0.4869], ["Nb", 0.2998, 0.3426, 0.9219], ["Ta", 0.6635, 0.3397, 0.8945], ["O", 0.5493, 0.0678, 0.9002], ["O", 0.5857, 0.8401, 0.9339], ["O", 0.414, 0.0154, 0.96], ["O", 0.1694, 0.228, 0.8062], ["O", 0.2337, 0.9776, 0.6745], ["O", 0.2653, 0.505, 0.4855], ["O", 0.7657, 0.6913, 0.4638], ["Nb", 0.1134, 0.335, 0.6712], ["O", 0.0872, 0.7232, 0.452], ["O", 0.2141, 0.2645, 0.5748], ["O", 0.2123, 0.6627, 0.9595], ["O", 0.6602, 0.6185, 0.8126], ["O", 0.4738, 0.2532, 0.5019], ["Nb", 0.9803, 0.7256, 0.8839], ["O", 0.6267, 0.1072, 0.9793], ["O", 0.2713, 0.178, 0.7178], ["O", 0.9503, 0.8676, 0.4998], ["O", 0.0587, 0.0207, 0.5737], ["O", 0.3938, 0.4607, 0.9696], ["O", 0.7639, 0.4098, 0.8569], ["Ta", 0.1551, 0.1904, 0.754], ["O", 0.8275, 0.0763, 0.6034], ["O", 0.5584, 0.6885, 0.5074], ["O", 0.8723, 0.0586, 0.5279], ["Ta", 0.7554, 0.9932, 0.563], ["Nb", 0.8877, 0.184, 0.4926], ["O", 0.0038, 0.0676, 0.8241], ["O", 0.3728, 0.8891, 0.7285], ["O", 0.3429, 0.0902, 0.4499], ["O", 0.1072, 0.4544, 0.537], ["O", 0.3632, 0.3577, 0.4334], ["Ta", 0.366, 0.0481, 0.7041], ["Nb", 0.0607, 0.9646, 0.5216], ["O", 0.4642, 0.0722, 0.6696], ["Ta", 0.0428, 0.9669, 0.7693], ["O", 0.2376, 0.2718, 0.4963], ["Ta", 0.7335, 0.5677, 0.8552], ["O", 0.4704, 0.0429, 0.8215], ["O", 0.0178, 0.5878, 0.9096], ["O", 0.9937, 0.3128, 0.9483], ["O", 0.9546, 0.8971, 0.9797], ["Nb", 0.9413, 0.7399, 0.4681], ["O", 0.4387, 0.8664, 0.5411], ["O", 0.0088, 0.9773, 0.6456], ["O", 0.5354, 0.0102, 0.4784], ["O", 0.6225, 0.5069, 0.8948], ["O", 0.6918, 0.6884, 0.5684], ["O", 0.8843, 0.9351, 0.7832], ["O", 0.9467, 0.6727, 0.613], ["O", 0.1045, 0.3212, 0.7242], ["O", 0.8457, 0.0924, 0.8783], ["O", 0.061, 0.4896, 0.6563], ["O", 0.2874, 0.8212, 0.8897], ["O", 0.8484, 0.4897, 0.9555], ["O", 0.0135, 0.1207, 0.7479], ["O", 0.6962, 0.885, 0.5191], ["O", 0.371, 0.4397, 0.5415], ["Ta", 0.214, 0.8622, 0.8441], ["O", 0.7383, 0.2263, 0.4966], ["Nb", 0.9236, 0.1905, 0.9094], ["O", 0.8762, 0.6314, 0.853], ["O", 0.9276, 0.1001, 0.9557], ["O", 0.5983, 0.2379, 0.8611], ["Ta", 0.5939, 0.0739, 0.8482], ["O", 0.0668, 0.0876, 0.9041], ["O", 0.8693, 0.5186, 0.5647], ["O", 0.048, 0.8856, 0.7224], ["O", 0.0352, 0.8574, 0.9096], ["O", 0.3155, 0.8197, 0.4661], ["O", 0.9889, 0.2395, 0.5754], ["O", 0.6702, 0.7069, 0.8771], ["Nb", 0.5866, 0.7634, 0.8301], ["O", 0.5609, 0.8486, 0.7841], ["Ta", 0.1123, 0.288, 0.541], ["O", 0.1997, 0.901, 0.9549], ["O", 0.9528, 0.5542, 0.4674], ["Ta", 0.1304, 0.1643, 0.8543], ["O", 0.5988, 0.594, 0.9734], ["O", 0.2385, 0.0047, 0.516], ["O", 0.7259, 0.0754, 0.8169], ["O", 0.6169, 0.1691, 0.439], ["O", 0.1381, 0.7454, 0.6556], ["O", 0.604, 0.6158, 0.4246], ["O", 0.3873, 0.8151, 0.983], ["O", 0.4534, 0.0732, 0.7506], ["Nb", 0.0867, 0.6184, 0.628], ["O", 0.4577, 0.7178, 0.844], ["O", 0.1318, 0.1674, 0.4296], ["O", 0.6448, 0.0933, 0.5428], ["O", 0.0631, 0.1485, 0.5102], ["O", 0.2068, 0.0178, 0.8528], ["O", 0.1408, 0.8327, 0.5353], ["O", 0.0466, 0.5614, 0.9901], ["Ta", 0.5902, 0.1478, 0.4947], ["Ta", 0.4977, 0.522, 0.9356], ["Nb", 0.2983, 0.845, 0.516], ["Ta", 0.8492, 0.6944, 0.5696], ["O", 0.8573, 0.8529, 0.5712], ["O", 0.0999, 0.9845, 0.4662], ["O", 0.0366, 0.2086, 0.6484], ["O", 0.0965, 0.8656, 0.8051], ["O", 0.5799, 0.3561, 0.9412], ["O", 0.4048, 0.4326, 0.8974], ["O", 0.8879, 0.0962, 0.4518], ["O", 0.86, 0.863, 0.8628], ["O", 0.6362, 0.9048, 0.5868], ["O", 0.1838, 0.5884, 0.5902], ["O", 0.3681, 0.244, 0.9533], ["O", 0.9456, 0.337, 0.51], ["Nb", 0.7341, 0.8397, 0.9062], ["Ta", 0.2507, 0.5378, 0.5378], ["Nb", 0.0566, 0.9772, 0.946], ["O", 0.7479, 0.9688, 0.9374], ["Ta", 0.6357, 0.5928, 0.4763], ["Nb", 0.5926, 0.8109, 0.5457], ["O", 0.0071, 0.2613, 0.8697]]}, "structure_after_r2scan": {"lattice_angstrom": [[11.81, 0.0, 0.0], [0.0, 11.81, 0.0], [0.0, 0.0, 35.808]], "sites_fractional": [["In", 0.0013, 0.9947, 0.4177], ["In", 0.2587, 0.2579, 0.3994], ["In", 0.9602, 0.4711, 0.4124], ["In", 0.2394, 0.7567, 0.4183], ["In", 0.51, 0.0368, 0.4222], ["In", 0.7597, 0.2398, 0.4108], ["In", 0.4898, 0.4819, 0.408], ["In", 0.7452, 0.7485, 0.4068], ["P", 0.1154, 0.385, 0.3703], ["P", 0.3876, 0.1215, 0.3676], ["P", 0.1306, 0.8811, 0.3727], ["P", 0.3627, 0.6261, 0.376], ["P", 0.627, 0.3669, 0.3701], ["P", 0.8796, 0.1125, 0.3697], ["P", 0.6126, 0.8871, 0.3768], ["P", 0.8739, 0.6212, 0.369], ["In", 0.9971, 0.2468, 0.33], ["In", 0.2522, 0.0006, 0.3294], ["In", 0.0042, 0.7525, 0.3311], ["In", 0.2477, 0.5039, 0.3299], ["In", 0.5034, 0.2514, 0.3277], ["In", 0.7457, 0.9969, 0.3305], ["In", 0.4962, 0.7507, 0.333], ["In", 0.7466, 0.4973, 0.3292], ["P", 0.125, 0.125, 0.2886], ["P", 0.375, 0.375, 0.2886], ["P", 0.125, 0.625, 0.2886], ["P", 0.375, 0.875, 0.2886], ["P", 0.625, 0.125, 0.2886], ["P", 0.875, 0.375, 0.2886], ["P", 0.625, 0.625, 0.2886], ["P", 0.875, 0.875, 0.2886], ["In", 0.0, 0.0, 0.2474], ["In", 0.25, 0.25, 0.2474], ["In", 0.0, 0.5, 0.2474], ["In", 0.25, 0.75, 0.2474], ["In", 0.5, 0.0, 0.2474], ["In", 0.75, 0.25, 0.2474], ["In", 0.5, 0.5, 0.2474], ["In", 0.75, 0.75, 0.2474], ["P", 0.125, 0.375, 0.2061], ["P", 0.375, 0.125, 0.2061], ["P", 0.125, 0.875, 0.2061], ["P", 0.375, 0.625, 0.2061], ["P", 0.625, 0.375, 0.2061], ["P", 0.875, 0.125, 0.2061], ["P", 0.625, 0.875, 0.2061], ["P", 0.875, 0.625, 0.2061], ["In", 0.0, 0.25, 0.1649], ["In", 0.25, 0.0, 0.1649], ["In", 0.0, 0.75, 0.1649], ["In", 0.25, 0.5, 0.1649], ["In", 0.5, 0.25, 0.1649], ["In", 0.75, 0.0, 0.1649], ["In", 0.5, 0.75, 0.1649], ["In", 0.75, 0.5, 0.1649], ["P", 0.125, 0.125, 0.1237], ["P", 0.375, 0.375, 0.1237], ["P", 0.125, 0.625, 0.1237], ["P", 0.375, 0.875, 0.1237], ["P", 0.625, 0.125, 0.1237], ["P", 0.875, 0.375, 0.1237], ["P", 0.625, 0.625, 0.1237], ["P", 0.875, 0.875, 0.1237], ["In", 0.008, 0.9929, 0.0824], ["In", 0.2531, 0.2487, 0.0819], ["In", 0.9999, 0.4973, 0.081], ["In", 0.2554, 0.746, 0.0845], ["In", 0.5035, 0.9998, 0.0803], ["In", 0.7476, 0.2524, 0.082], ["In", 0.5023, 0.4931, 0.0821], ["In", 0.7445, 0.7564, 0.0835], ["P", 0.1325, 0.3758, 0.0393], ["P", 0.3877, 0.1367, 0.0404], ["P", 0.1436, 0.8729, 0.0424], ["P", 0.3707, 0.616, 0.0439], ["P", 0.6241, 0.3721, 0.0368], ["P", 0.8836, 0.1297, 0.0443], ["P", 0.6394, 0.8822, 0.0364], ["P", 0.8618, 0.6275, 0.0428], ["In", 0.0242, 0.2277, 0.0005], ["In", 0.2776, 0.0036, 0.9989], ["In", 0.0032, 0.7479, 0.0079], ["In", 0.23, 0.526, 0.9958], ["In", 0.5071, 0.253, 0.9891], ["In", 0.7872, 0.013, 0.9953], ["In", 0.5112, 0.7338, 0.0079], ["In", 0.7301, 0.5181, 0.9982], ["O", 0.754, 0.4828, 0.4974], ["Nb", 0.8384, 0.0022, 0.8334], ["Ta", 0.2968, 0.7779, 0.9394], ["O", 0.4109, 0.6648, 0.9243], ["Nb", 0.9082, 0.4788, 0.5112], ["Ta", 0.9931, 0.482, 0.9467], ["Nb", 0.4179, 0.9571, 0.7744], ["O", 0.9022, 0.8356, 0.4287], ["O", 0.1241, 0.0923, 0.9813], ["O", 0.8595, 0.3551, 0.4358], ["O", 0.167, 0.429, 0.9429], ["O", 0.6543, 0.9298, 0.8532], ["O", 0.31, 0.6753, 0.532], ["O", 0.0943, 0.7398, 0.8539], ["O", 0.9239, 0.6603, 0.5211], ["O", 0.5222, 0.4687, 0.4719], ["Nb", 0.2217, 0.1118, 0.4733], ["O", 0.2779, 0.3505, 0.6643], ["O", 0.825, 0.7419, 0.925], ["O", 0.2195, 0.251, 0.8841], ["O", 0.7695, 0.2828, 0.9171], ["Ta", 0.5527, 0.0045, 0.9443], ["Nb", 0.9969, 0.105, 0.606], ["Ta", 0.0886, 0.8753, 0.675], ["O", 0.1656, 0.0408, 0.7619], ["O", 0.3127, 0.8764, 0.8053], ["Nb", 0.3925, 0.3778, 0.4878], ["Nb", 0.2906, 0.3472, 0.9216], ["Ta", 0.6514, 0.3552, 0.8932], ["O", 0.5528, 0.0776, 0.899], ["O", 0.5721, 0.8495, 0.9286], ["O", 0.4068, 0.0239, 0.9574], ["O", 0.1398, 0.231, 0.8072], ["O", 0.2204, 0.9516, 0.6771], ["O", 0.2761, 0.4952, 0.4859], ["O", 0.7759, 0.6878, 0.463], ["Nb", 0.1433, 0.3104, 0.6745], ["O", 0.0976, 0.722, 0.4508], ["O", 0.2139, 0.2895, 0.5769], ["O", 0.2043, 0.673, 0.9597], ["O", 0.6545, 0.6374, 0.8089], ["O", 0.4854, 0.2461, 0.5037], ["Nb", 0.9716, 0.73, 0.8848], ["O", 0.6196, 0.1112, 0.979], ["O", 0.2086, 0.1734, 0.7074], ["O", 0.9657, 0.8567, 0.5013], ["O", 0.0798, 0.0124, 0.5745], ["O", 0.3782, 0.4676, 0.9672], ["O", 0.7479, 0.4226, 0.8548], ["Ta", 0.1149, 0.1974, 0.755], ["O", 0.8392, 0.0662, 0.604], ["O", 0.5722, 0.6789, 0.5074], ["O", 0.8887, 0.0375, 0.5302], ["Ta", 0.7668, 0.9771, 0.5661], ["Nb", 0.9, 0.1691, 0.4989], ["O", 0.9829, 0.0664, 0.8264], ["O", 0.3765, 0.9047, 0.7281], ["O", 0.3551, 0.0873, 0.4508], ["O", 0.109, 0.4534, 0.5328], ["O", 0.3721, 0.3514, 0.4346], ["Ta", 0.3289, 0.0547, 0.7042], ["Nb", 0.0757, 0.9548, 0.5219], ["O", 0.4251, 0.0907, 0.6704], ["Ta", 0.0152, 0.9675, 0.7691], ["O", 0.2463, 0.2639, 0.4984], ["Ta", 0.7198, 0.5817, 0.8528], ["O", 0.4667, 0.0606, 0.8207], ["O", 0.01, 0.5879, 0.9078], ["O", 0.9787, 0.3136, 0.9491], ["O", 0.9458, 0.9026, 0.9818], ["Nb", 0.9523, 0.7348, 0.4676], ["O", 0.4513, 0.853, 0.5421], ["O", 0.0063, 0.9583, 0.6432], ["O", 0.5468, 0.0044, 0.4801], ["O", 0.6102, 0.5219, 0.8935], ["O", 0.7029, 0.6728, 0.5697], ["O", 0.8611, 0.9328, 0.786], ["O", 0.9526, 0.6425, 0.6127], ["O", 0.0926, 0.3336, 0.7265], ["O", 0.8197, 0.0941, 0.8807], ["O", 0.0731, 0.4595, 0.6555], ["O", 0.2758, 0.8264, 0.8873], ["O", 0.8377, 0.495, 0.9536], ["O", 0.9752, 0.1297, 0.7527], ["O", 0.7077, 0.8709, 0.5206], ["O", 0.3829, 0.4343, 0.542], ["Ta", 0.2026, 0.8693, 0.8423], ["O", 0.7518, 0.218, 0.4991], ["Nb", 0.9038, 0.192, 0.9117], ["O", 0.8641, 0.6382, 0.8531], ["O", 0.9135, 0.102, 0.9566], ["O", 0.5819, 0.2557, 0.8598], ["Ta", 0.591, 0.0945, 0.847], ["O", 0.0461, 0.0838, 0.9037], ["O", 0.8784, 0.5018, 0.5609], ["O", 0.0197, 0.8868, 0.7227], ["O", 0.0271, 0.8479, 0.915], ["O", 0.3293, 0.8119, 0.466], ["O", 0.9947, 0.2259, 0.5718], ["O", 0.6597, 0.7227, 0.8736], ["Nb", 0.5894, 0.7859, 0.8248], ["O", 0.5578, 0.8802, 0.7816], ["Ta", 0.1208, 0.2872, 0.5394], ["O", 0.1943, 0.9118, 0.9535], ["O", 0.9645, 0.5542, 0.4654], ["Ta", 0.1114, 0.1684, 0.8559], ["O", 0.5858, 0.6006, 0.9729], ["O", 0.254, 0.9945, 0.5153], ["O", 0.7198, 0.1017, 0.8153], ["O", 0.6288, 0.1635, 0.4415], ["O", 0.1232, 0.7221, 0.66], ["O", 0.6131, 0.6106, 0.4239], ["O", 0.3826, 0.822, 0.981], ["O", 0.3995, 0.1009, 0.752], ["Nb", 0.0922, 0.592, 0.6298], ["O", 0.4575, 0.7508, 0.8389], ["O", 0.1432, 0.1587, 0.4303], ["O", 0.6605, 0.0795, 0.5443], ["O", 0.0784, 0.1373, 0.512], ["O", 0.1898, 0.0224, 0.8524], ["O", 0.1573, 0.8243, 0.5359], ["O", 0.0371, 0.5643, 0.9882], ["Ta", 0.6023, 0.1401, 0.4971], ["Ta", 0.4863, 0.5302, 0.9349], ["Nb", 0.3132, 0.8358, 0.5159], ["Ta", 0.8602, 0.678, 0.5694], ["O", 0.8688, 0.8366, 0.5732], ["O", 0.1109, 0.9773, 0.4668], ["O", 0.0667, 0.1942, 0.644], ["O", 0.085, 0.8714, 0.8022], ["O", 0.5727, 0.3701, 0.9411], ["O", 0.3958, 0.4349, 0.8964], ["O", 0.9045, 0.1041, 0.4541], ["O", 0.8582, 0.8665, 0.8658], ["O", 0.6486, 0.889, 0.5887], ["O", 0.1915, 0.5726, 0.5913], ["O", 0.361, 0.2504, 0.9527], ["O", 0.9603, 0.3252, 0.5064], ["Nb", 0.7287, 0.8444, 0.9061], ["Ta", 0.2588, 0.5289, 0.5385], ["Nb", 0.0456, 0.9821, 0.9476], ["O", 0.7388, 0.9646, 0.9408], ["Ta", 0.6496, 0.5865, 0.475], ["Nb", 0.6046, 0.7951, 0.5469], ["O", 0.9873, 0.262, 0.8717]]}, "definitions": "The barrier for holes is the channel's valence edge less the insulator's, and that for electrons is the insulator's conduction edge less the channel's. By our own rule, the glass's valence edge passes over one filled level for every 20 anions, which in oxides usually puts it 0.2 to 0.7 eV under the highest, and with nitrogen can put it further. Its conduction edge passes over up to as many empty levels that are spread over fewer than ten atoms.", "run_times": ["r²SCAN and HSE06 on the channel's crystal in our DFT code (8 atoms): 28 s on 16 vCPUs (AMD EPYC).", "melt, quench and vibrations of the glass with PET-MAD, 6 runs (98 atoms): 1,525 to 1,622 s each on 4 vCPUs (AMD EPYC).", "r²SCAN relaxation of the glass in our DFT code, 6 runs (98 atoms): 204 to 607 s each on 16 vCPUs (AMD EPYC, Intel Xeon).", "levels of the glass in our DFT code, once with HSE06 and twice with dielectric-dependent PBE0, 6 runs (98 atoms): 235 to 574 s each on 16 vCPUs (AMD EPYC, Intel Xeon).", "melt and quench of the insulator on the channel with PET-MAD, 10 runs (233 atoms): 702 to 1,533 s each on 16 vCPUs (AMD EPYC, Intel Xeon).", "r²SCAN relaxation of the stack in our DFT code, 10 runs (233 atoms): 238 to 518 s each on 16 vCPUs (AMD EPYC, Intel Xeon)."]}